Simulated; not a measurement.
{"formula": "AgScP2O7", "space_group": "C2", "property": "effective masses", "method": {"name": "r²SCAN without spin–orbit coupling or phonons, as the bare bands' conductivity masses, averaged over each edge's carriers at 300 K", "program": "The DFT code and BoltzTraP2 26.3.1", "known_error": "We have no test on bands as narrow as its holes', whose masses depend strongly on the functional, and whose real carriers often hop as small polarons, while in our tests the electrons' masses of 12 semiconductors were 8% off HSE06's."}, "notes": ["A carrier's mass is the harmonic mean over directions.", "The distance to the next band is the least at one k-point, among the states within 0.1 eV of the edge.", "A density-of-states mass gives the effective density of states at 300 K, and can lie under the conductivity mass where a band isn't parabolic.", "Values are capped at 50 mₑ. A heavier mass is only rough, and the interpolation's noise can make it far too light.", "Coordinates of k are in the reciprocal axes of the conventional cell.", "The remaining notes are on the crystal's structure and ground state.", "r²SCAN puts Cu's and Ag's filled d levels too high, so such a compound's gap is typically 0.8 to 1.5 eV too narrow, and can close."], "caution": "Some of these results are doubtful; see the notes after them.", "values": {"electron_mass_mₑ": 1.3, "electron_masses_by_direction_mₑ": {"at 22° from the normal to the ab plane": 0.99, "at 9° from [10−1]": 1.4, "along b": 1.6}, "electron_density_of_states_mass_mₑ": 0.97, "effective_density_of_conduction_states_at_300_K_per_cm3": 2.4e+19, "conduction_bottom_at": "Γ", "distance_to_the_next_conduction_band_eV": 0.07, "hole_mass_mₑ": 3.3, "hole_masses_by_direction_mₑ": {"at 23° from [101]": 1.8, "along b": 3.2, "along [10−1]": "over 50"}, "hole_density_of_states_mass_mₑ": 6.9, "effective_density_of_valence_states_at_300_K_per_cm3": 4.5e+20, "valence_top_at": "zone-boundary point k = (0, 1, 0)", "distance_to_the_next_valence_band_eV": 0.86}, "structure": {"cell": {"a": 6.813, "b": 8.518, "c": 4.669, "beta": 100.95}, "sites": [["Ag", "2a", 0, 0, 0], ["Sc", "2a", 0, 0.6177, 0], ["P", "4c", 0.2007, 0.2852, 0.417], ["O", "2b", 0, 0.212, 0.5], ["O", "4c", 0.1481, 0.7913, 0.2994], ["O", "4c", 0.1498, 0.443, 0.2728], ["O", "4c", 0.2385, 0.6635, 0.7899]], "relaxed_in": "r²SCAN", "starting_structure": "a calculated one from the Open Quantum Materials Database"}, "ground_state": {"method": "r²SCAN", "program": "dft", "energy_above_hull_meV_per_atom": 15, "magnetic_order": "none"}, "notes_on_the_results": {"notes": ["Holes, whose edge lies at the zone-boundary point k = (0, 1, 0): 1.76 mₑ at 23° from [101], 3.20 along b and 63 along [10−1], with a harmonic mean of 3.34. Their density-of-states mass, with all bands and valleys, is 6.88 mₑ. At the edge's own wavevector, the next band lies 0.93 eV lower. Among the states within 0.1 eV of the edge, that vertical distance falls to about 0.86 eV.", "HSE06 puts the valence top at zone-boundary point k = (0, 0, 0.5), so the holes' masses may differ from these.", "The remaining notes are on the crystal's structure and ground state.", "The crystal lies 15 meV per atom above another structure of this formula, one built by analogy with a form of AgInP₂O₇, in space group P2_1/c."]}, "run_times": {"this_property": ["r²SCAN single point with band energies, 2 runs (11 atoms, 75 k-points): 14 s (bands at 121 k-points) and 19 s (bands at 113 k-points) on 4 vCPUs (AMD EPYC).", "r²SCAN single point with band energies, 3 runs (11 atoms, 75 k-points): from 15 s (bands at 320 k-points) to 16 s (bands at 295 k-points) on 16 vCPUs (AMD EPYC), summing to 46 s.", "BoltzTraP2, band interpolation and Boltzmann transport (11 atoms, 5 bands, 489 irreducible k-points): 12 s on 4 vCPUs (AMD EPYC).", "Together these used 15 vCPU-minutes."]}}